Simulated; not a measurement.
{"formula": "AgGaSnTe4", "space_group": "I-4", "property": "relaxed structure and formation energy", "method": {"name": "r²SCAN+rVV10", "program": "dft", "known_error": "On compounds with a large volume per atom in our tests, it missed measured formation enthalpies by 0.06 eV per atom and volumes by 1.7% on average. Its competing phases and elements may have used any of our builds. Put on one zero, their energies agreed within 0.13 meV per atom in nine of ten, but about one magnetic run in fifty ended in another state."}, "notes": ["A learned potential took the relaxation's first steps, and DFT finished it. No distortion of lower symmetry was looked for, except any that an order of spins or orbitals brings, so the crystal may be unstable against one.", "The values with spin–orbit coupling rest on a further run, with no atom moved. All the others leave it out.", "The hull is built from a list of measured and predicted phases of these elements, in the same method. Most of those were relaxed by a learned potential and then loosely by DFT, which in a few left the potential's cell as it was.", "In our tests the cohesive energies of 22 transition metals missed by 0.4 eV per atom on average, and a compound carries its elements' errors in proportion.", "Our list of phases has no other structure of this formula, so none was compared.", "r²SCAN+rVV10 puts Cu's and Ag's filled d levels too high, so such a compound's gap is typically 0.6 to 1.1 eV too narrow, and can close.", "With spin–orbit coupling a gap in r²SCAN+rVV10 is usually too narrow, so it needn't be nearer the real one than the gap without."], "structure": {"cell": {"a": 6.221, "c": 11.883}, "sites": [["Ag", "2a", 0, 0, 0], ["Ga", "2c", 0, 0.5, 0.25], ["Sn", "2b", 0, 0, 0.5], ["Te", "8g", 0.2374, 0.2626, 0.6422]], "relaxed_in": "r²SCAN+rVV10", "before_relaxation": {"source": "a guess, made by putting other elements into another crystal's structure, and relaxing or resizing it with learned potentials", "space_group": "I-4", "cell": {"a": 6.324, "c": 11.797}, "sites": [["Ag", "2a", 0, 0, 0], ["Ga", "2c", 0, 0.5, 0.25], ["Sn", "2b", 0, 0, 0.5], ["Te", "8g", 0.2405, 0.258, 0.642]]}}, "values": {"formation_energy_eV_per_atom": -0.249, "energy_above_hull_meV_per_atom": 11, "cohesive_energy_eV_per_atom": 3.06, "band_gap_eV": 0.8, "gap_is_direct": false, "least_direct_gap_eV": 1.06, "density_g_per_cm3": 5.83, "volume_Å3_per_atom": 32.85, "magnetic_order": "none", "formation_energy_with_spin_orbit_eV_per_atom": -0.244, "band_gap_with_spin_orbit_eV": 0.57, "least_direct_gap_with_spin_orbit_eV": 0.81, "dimensions_of_bonding": 3, "is_polar": false, "nearest_neighbours_Å": {"Ga–Te": 2.64, "Ag–Te": 2.78, "Sn–Te": 2.78}, "neighbours": {"Ag": "4 Te at 2.78 Å [AgTe₄ tetrahedron, angles 105 to 112°]", "Ga": "4 Te at 2.64 Å [GaTe₄ tetrahedron, angles 104 to 122°]", "Sn": "4 Te at 2.78 Å [SnTe₄ tetrahedron, angles 105 to 112°]", "Te": "1 Ga at 2.64 Å, 1 Sn at 2.78 Å and 1 Ag at 2.78 Å"}, "lowest_mixture_of_other_formulas": [{"formula": "AgSnTe2", "space_group": "R-3m", "share_of_atoms": 0.533, "formation_energy_eV_per_atom": -0.208, "structure_is_by_analogy": true}, {"formula": "Ga2Te5", "space_group": "I4/m", "share_of_atoms": 0.267, "formation_energy_eV_per_atom": -0.288, "structure_is_from": "the Materials Project"}, {"formula": "Ga6SnTe10", "space_group": "C2", "share_of_atoms": 0.162, "formation_energy_eV_per_atom": -0.376, "structure_is_from": "the Materials Project"}, {"formula": "AgGaTe2", "space_group": "I-42d", "share_of_atoms": 0.038, "formation_energy_eV_per_atom": -0.301, "structure_is_from": "the Materials Project"}], "energy_above_that_mixture_meV_per_atom": 11}, "notes_on_the_results": {"notes": ["Through its 4 Te, Ag shares corners with 4 Ga and 4 Sn. Through its 4 Te, Ga shares corners with 4 Ag and 4 Sn. Through its 4 Te, Sn shares corners with 4 Ag and 4 Ga.", "The formation energy is relative to fcc Ag, α-Ga, grey Sn and trigonal Te.", "The relaxed crystal is itself among the listed phases, one built by analogy with a form of AgGaSnSe₄.", "No moments survive from a start with parallel spins.", "The band gap is indirect, from Γ to the zone-boundary point k = (0, 0, 1). The least direct gap lies at Γ. Here k is in the reciprocal axes of the conventional cell."]}, "run_times": {"relaxation_and_ground_state": ["The learned potential PET-MAD, first guess at the structure, which DFT may not use (7 atoms): 15 s on 4 vCPUs (AMD EPYC).", "r²SCAN+rVV10 single point, 3 runs (7 atoms): from 12 s (4×4×4 k-mesh) to 20 s (200 k-points) on 4 vCPUs (AMD EPYC), summing to 47 s.", "r²SCAN+rVV10 relaxation (7 atoms, 75 k-points, 6 steps): 22 s on 4 vCPUs (AMD EPYC).", "r²SCAN+rVV10 single point with band energies (7 atoms, 5×5×5 k-mesh, bands at 87 k-points): 11 s on 16 vCPUs (AMD EPYC).", "r²SCAN+rVV10 single point with band energies (7 atoms, 5×5×5 k-mesh, bands at 6 k-points): 14 s on 4 vCPUs (AMD EPYC).", "r²SCAN+rVV10+SOC single point with band energies, 2 runs (7 atoms, 4×4×4 k-mesh): 12 s (bands at 8 k-points) and 15 s (with a search for the band edges over many further k-points) on 16 vCPUs (AMD EPYC).", "Together these used 17 vCPU-minutes."]}}